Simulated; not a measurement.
{"formula": "PdIrSe6", "space_group": "P-1", "property": "electric field gradients and quadrupole couplings", "method": {"name": "r²SCAN+rVV10", "program": "dft", "known_error": "These runs use the DFT code's usual PAW data, as the ground state did."}, "notes": ["The gradients are for atoms at rest. Vzz is the tensor's principal value of largest size. A coupling is the size of eQVzz/h, for the isotope's tabulated quadrupole moment Q (Stone, IAEA, INDC(NDS)-0833, 2021). A site's number counts its element's sites in the structure's order.", "Spin–orbit coupling is left out, which can move the gradients at and beside Ir. In our tests it moved some heavy elements' by next to nothing, and Bi's in Bi₂Se₃ by over half.", "The gradients are those of the magnetic state, whose order, uneven filling of the orbitals or slight distortion can give a site a gradient or an asymmetry that the structure's symmetry forbids. Where it makes a site's atoms differ, the largest is given. An NQR line leaves out the hyperfine field of that order, which would split it.", "The remaining notes are on the crystal's structure and ground state.", "r²SCAN+rVV10 can choose the wrong magnetic order, or give one to a crystal that really has none."], "caution": "Some of these results are doubtful; see the notes after them.", "values": {"sites": {"Pd": {"Vzz_1e21_V_per_m2": null}, "Ir": {"Vzz_1e21_V_per_m2": 7.68, "asymmetry": 0.82, "Vzz_axis": "at 90° to its shortest bond (to Se)", "isotope": "191Ir", "quadrupole_coupling_size_MHz": 152, "highest_NQR_line_MHz": 83.8}, "Se1": {"Vzz_1e21_V_per_m2": 36.9, "asymmetry": 0.72}, "Se2": {"Vzz_1e21_V_per_m2": 36.1, "asymmetry": 0.72}, "Se3": {"Vzz_1e21_V_per_m2": 35.3, "asymmetry": 0.18}}}, "structure": {"cell": {"a": 5.903, "b": 5.888, "c": 5.911, "alpha": 100.33, "beta": 113.24, "gamma": 91.11}, "sites": [["Pd", "1a", 0, 0, 0], ["Ir", "1e", 0.5, 0.5, 0], ["Se", "2i", 0.0601, 0.3556, 0.8666], ["Se", "2i", 0.329, 0.8594, 0.8666], ["Se", "2i", 0.4416, 0.3426, 0.5634]], "relaxed_in": "r²SCAN+rVV10", "starting_structure": "a calculated one from the Alexandria database"}, "ground_state": {"method": "r²SCAN+rVV10", "program": "dft", "energy_above_hull_meV_per_atom": 40, "magnetic_order": "antiferromagnetic"}, "notes_on_the_results": {"notes": ["In 10²¹ V/m², Vzz comes out as −5.09 (asymmetry 0.61) at Pd. That isn't given as a value, since it's what is left of large parts that cancel, on which our codes have disagreed.", "By Löwdin's projections in the DFT code, Ir's d orbitals hold 7.88 electrons, and dxy + dx²−y² − (dxz + dyz)/2 − dz² is +0.09, with z along the axis of Vzz. These counts move charge from anions to cations, so they compare only between sites with like neighbours, and to about 0.03 electron. A positive imbalance makes Vzz more positive, but uneven p orbitals, which aren't counted, often outweigh it.", "The gradient at Ir is less sure than the known error says.", "Where the asymmetry is near 1, Vzz's sign and axis say little.", "The remaining notes are on the crystal's structure and ground state.", "The ground state's band edges weren't searched for again with spin–orbit coupling, so its gap with that may be too wide.", "In r²SCAN+rVV10, a gap as narrow as this crystal's is often half the real one, or less."]}, "run_times": {"this_property": ["r²SCAN+rVV10 single point with electric field gradients (16 atoms, 288 k-points, spin-polarised): 4.4 min on 16 vCPUs (Intel Xeon).", "r²SCAN+rVV10 single point (16 atoms, 288 k-points, spin-polarised): 1.8 min on 16 vCPUs (AMD EPYC).", "Together these used 99 vCPU-minutes."]}}